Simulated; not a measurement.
{"formula": "Mn5Si3", "space_group": "I4/mcm", "property": "magnetic ground state among collinear orders", "method": {"name": "r²SCAN", "program": "dft", "known_error": "On metals of V to Ni other than oxides and halides in our tests, it told rightly whether a magnet has a net moment or is an antiferromagnet in 82 of 96, made strong magnets' net moments 14% too large on average, and gave moments to 13 of 22 that have no magnetic order. Its competing phases and elements may have used any of our builds. Put on one zero, their energies agreed within 0.13 meV per atom in nine of ten, but about one magnetic run in fifty ended in another state."}, "notes": ["The moments are spins alone, and a site's is that within a sphere whose radius is about 0.4 of its atom's shortest bond.", "A label such as Mn1 counts that element's sites, in the structure's order.", "Moments that are too large can reverse the polarisation's sign, as they do in iron.", "In our tests r²SCAN made most magnetic metals' net moments too large, a few by over half. A weak moment can be several times too large, and even a large one may not be real."], "caution": "Some of these results are doubtful; see the notes after them.", "values": {"magnetic_order": "ferromagnetic", "kind_of_order_is_decided_in_this_method": true, "net_moment_μB_per_formula_unit": 13.95, "magnetisation_T": 1.61, "site_moments_μB": {"Mn1": 2.65, "Mn2": 2.95, "Si1": -0.16, "Si2": -0.18}, "spin_polarisation_at_fermi_level_percent": -13, "list_of_orders": [{"order": "parallel spins", "energy_meV_per_magnetic_atom": 0}, {"order": "spins opposed in none of the Mn1–Mn1 pairs at 2.39 Å, none of the Mn2–Mn2 pairs at 2.62 Å, all of the Mn1–Mn2 pairs at 2.94 Å and none of the Mn2–Mn2 pairs at 2.99 Å", "energy_meV_per_magnetic_atom": 27}, {"order": "spins opposed in none of the Mn1–Mn1 pairs at 2.39 Å, all of the Mn2–Mn2 pairs at 2.62 Å, half of the Mn1–Mn2 pairs at 2.94 Å and none of the Mn2–Mn2 pairs at 2.99 Å", "energy_meV_per_magnetic_atom": 45}, {"order": "spins opposed in all of the Mn1–Mn1 pairs at 2.39 Å, none of the Mn2–Mn2 pairs at 2.62 Å, half of the Mn1–Mn2 pairs at 2.94 Å and none of the Mn2–Mn2 pairs at 2.99 Å", "energy_meV_per_magnetic_atom": 48}]}, "structure": {"cell": {"a": 9.194, "c": 4.775}, "sites": [["Mn", "4b", 0, 0.5, 0.25], ["Mn", "16k", 0.0796, 0.2187, 0], ["Si", "4a", 0, 0, 0.25], ["Si", "8h", 0.1593, 0.6593, 0]], "relaxed_in": "r²SCAN", "starting_structure": "a guess, made by putting other elements into another crystal's structure, and relaxing or resizing it with learned potentials"}, "ground_state": {"method": "r²SCAN", "program": "dft", "energy_above_hull_meV_per_atom": 61}, "notes_on_the_results": {"notes": ["By their coarse meshes of k-points, the list's energies can be several meV off.", "The polarisation is averaged over about 0.1 eV, and is negative since it favours the minority spin.", "The crystal lies 61 meV per atom above another structure of this formula, a measured one (COD 9016260) in space group P6_3/mcm.", "This is the lowest state found from 18 collinear starts. The list's distances and energies, per Mn, are from rougher runs with fewer k-points, on the structure relaxed from parallel spins. With the two compared states relaxed and with the full k-points, the best other state lies 18.6 meV per Mn higher. The list leaves out further states, from +49 up."]}}